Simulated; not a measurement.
{"formula": "NaCaBe2(BO3)2F", "space_group": "Cc", "property": "piezoelectric response", "method": {"name": "r²SCAN, from the Berry phases and stresses of strained cells, the Born charges and the vibrations at Γ, at 0 K", "program": "dft", "known_error": "In our tests of r²SCAN on three crystals like wurtzite, d₃₃ was 2 to 20% from the measured one, and a soft crystal's coefficients, or those whose electrons' and atoms' parts largely cancel, can be much further off."}, "notes": ["The coefficients are the independent ones of one domain, in Voigt's notation, with x along a and y in the plane of a and b. e is for a held strain, and d for a free crystal. Both change sign in the inverted crystal.", "The remaining notes are on the crystal's structure and ground state.", "The gap in r²SCAN is typically 20 to 30% too narrow, by our tests."], "structure": {"cell": {"a": 4.625, "b": 8.007, "c": 14.153, "beta": 89.69}, "sites": [["Na", "4a", 0, 0.005, 0], ["Ca", "4a", 0.0119, 0.01, 0.2511], ["Be", "4a", 0.0072, 0.3189, 0.1135], ["Be", "4a", 0.0354, 0.3399, 0.8892], ["B", "4a", 0.0266, 0.3188, 0.3625], ["B", "4a", 0.4896, 0.1529, 0.1399], ["O", "4a", 0.1464, 0.4749, 0.3672], ["O", "4a", 0.1956, 0.1797, 0.3771], ["O", "4a", 0.2407, 0.2035, 0.8386], ["O", "4a", 0.2811, 0.3303, 0.6271], ["O", "4a", 0.3101, 0.2829, 0.1664], ["O", "4a", 0.3665, -0.0032, 0.1314], ["F", "4a", 0.1085, 0.3078, 0.0018]], "relaxed_in": "r²SCAN", "starting_structure": "a measured one from the Crystallography Open Database"}, "values": {"largest_longitudinal_e_C_per_m2": 0.23, "largest_longitudinal_d_pC_per_N": 4.2, "largest_shear_d_pC_per_N": 8.0, "size_of_hydrostatic_d_pC_per_N": 0.3, "largest_longitudinal_g_mV_m_per_N": 55.7, "largest_thickness_coupling_k2_percent": 0.5, "largest_shear_thickness_coupling_k2_percent": 3.0, "largest_clamped_film_e31f_C_per_m2": 0.54, "largest_harvesting_figure_GPa": 4.0, "e_C_per_m2": {"e11": -0.13, "e12": 0.01, "e13": 0.01, "e15": -0.23, "e24": 0.23, "e26": -0.07, "e31": 0.14, "e32": -0.1, "e33": 0.03, "e35": 0.22}, "d_pC_per_N": {"d11": -0.8, "d12": 0.4, "d13": 0.2, "d15": -6.8, "d24": 6.3, "d26": -1.0, "d31": 0.9, "d32": -0.9, "d33": 0.2, "d35": 6.8}, "elastic_constants_GPa": {"C11": 207, "C12": 38.5, "C13": 28.8, "C22": 215, "C23": 29.5, "C33": 130, "C44": 37.1, "C55": 34.5, "C66": 86.2, "C15": -1.6, "C25": 8.5, "C35": -0.1, "C46": 3.0}}, "ground_state": {"method": "r²SCAN", "program": "dft", "energy_above_hull_meV_per_atom": 13, "magnetic_order": "none"}, "notes_on_the_results": {"notes": ["The longitudinal e is largest in size along (x, y, z) = (−0.63, 0.00, 0.77), at −0.23 C/m². Of that, +0.09 comes from the electrons with the atoms held, and −0.32 from the atoms' shifts, to which the vibration at 125 cm⁻¹ (50% O and 28% Na, by kinetic energy) gives −0.27.", "A plate's most nearly longitudinal thickness vibration has a coupling k² of up to 0.5%, with the plate's normal along (x, y, z) = (−0.57, 0.00, 0.82). Along it, the static permittivity with the cell held is 8.2, and the stiffness against stretching is 125 GPa. A shear thickness vibration's k² is up to 3.0%, with the normal along (x, y, z) = (−0.98, 0.00, 0.20). Its motion is along (x, y, z) = (0.08, 0.00, 1.00), with an e of 0.27 C/m² in size and a stiffness at zero field of 37.2 GPa. The static permittivity along that normal is 7.3.", "In a film that its substrate holds in the plane, the transverse coefficient e₃₁,f, which is the charge on its faces for a stretch in the plane, is up to 0.54 C/m² in size, with the film's normal along (x, y, z) = (−0.51, 0.00, 0.86). With that normal, e₃₁,f is +0.54 C/m² for a stretch along (x, y, z) = (0.86, 0.00, 0.51), against −0.05 for one across that. Of the +0.54, −0.10 comes from the electrons with the atoms held, and +0.64 from the atoms' shifts. The harvesting figure e₃₁,f²/ε is up to 4.0 GPa, with the normal along (x, y, z) = (−0.52, 0.00, 0.85), where the film's relative permittivity is 8.3.", "In size, the largest longitudinal d is 4.2 pC/N, along (x, y, z) = (−0.68, 0.00, 0.73). The largest voltage coefficient g of a plate with electrodes on its faces, which is d over the free crystal's permittivity, both along its normal, is 55.7 mV m/N, along (x, y, z) = (−0.69, 0.00, 0.72). The largest shear coefficient of any cut is 8.0 pC/N in size, with the field along (x, y, z) = (−0.59, 0.66, 0.46), and the shear in the plane normal to the field. The hydrostatic coefficient, which is the polarisation that an equal pressure on all sides gives, is 0.3 pC/N in size."]}, "run_times": {"this_property": ["r²SCAN DFPT Γ-point phonons, permittivity and Born charges with their ground state (26 atoms, 42 k-points, further k-points of its own for the field's response): 88 s on 16 vCPUs (AMD EPYC).", "r²SCAN single point with Berry-phase polarisation, 5 runs (26 atoms, 72 k-points): 33 to 39 s each on 4 vCPUs (AMD EPYC), summing to 3.0 min.", "r²SCAN single point with Berry-phase polarisation, 4 runs (26 atoms, 72 k-points): 10 to 15 s each on 16 vCPUs (AMD EPYC), summing to 49 s.", "Together these used 48 vCPU-minutes."]}}